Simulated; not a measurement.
{"step": "SiH2I2* → SiH2I* + I*", "face": "tetragonal MoSi₂(112)", "about": "Part of a network of reactions for the thermal atomic layer deposition of MoSi2 on itself. The slab was cut from the crystal at rev-vdW-DF2's lattice (a = 3.215, c = 7.867 Å), and is 8.3 Å thick, with its lowest 57% of atoms held and Si outermost. In rev-vdW-DF2 it had the lowest surface energy of 19 endings of 9 low-index faces that aren't polar, each in its smallest cell, at chemical potentials midway between those of the film's equilibria with its two neighbouring solids. In rev-vdW-DF2's tests of this slab with Cl, CO and an adatom, a finer k-mesh than the energies' moved an energy of adsorption by up to 0.02 eV (1.8%), a wider cell (where the site was the same) by 0.03 eV (2.3%), and more held layers by 0.09 eV (7.4%), where the percentages are of those energies' mean size. Its outer atoms shift off their symmetric places, in patterns that lie within 0.02 eV a cell of one another. The film is taken to be this form of the crystal, though it may grow in another, or be amorphous.", "method": "Plane-wave PAW DFT in our DFT code. rev-vdW-DF2 made the structures and vibrations, from starts that learned potentials proposed, and r²SCAN+rVV10, optB88-vdW and RPBE are single points on those structures. optB88-vdW is close kin to rev-vdW-DF2, so their agreement shows little, and RPBE has no dispersion, so it binds large fragments too weakly. A star marks what is adsorbed. Each fragment is alone in its cell on a clean face, where a film that grows is crowded and rough. Energies are electronic, with no zero-point energy unless they say so. The slab is Mo24Si60, with its lowest 48 atoms held, in a cell of 1.24 nm² by 25 Å, with a dipole correction. Its k-mesh is 2×2 shifted for structures and 3×3 for energies, which are extrapolated from a Gaussian smearing of 0.2 eV. Each energy had a search for lower electronic states. rev-vdW-DF2's also tested for a magnet, and the other methods have spin only where it found one. Wavenumbers are with the slab held still, so by the reduced mass the stretch of a bond to one of its atoms is too low, by up to about half where that atom is much the lighter. Reactants and products are each at their lowest found, and apart, from runs that aren't among those timed here. For a metal complex that any cycle doses, a whole silane, H2, O2, O3 and N2O, that is only among the forms in which it lands from the gas. Free molecules and solids were relaxed in rev-vdW-DF2 too, in cells and meshes of their own, and each method has one cutoff for them and the slab. Atoms count as bonded within 1.22 times the sum of their covalent radii plus 0.1 Å, and hollows of different stacking aren't told apart.", "search": "The learned potential PET-MAD began 18 scans and 40 guesses with the bonds half made, and refined the lowest, which it also tried at 24 other places. Another learned potential climbed from 32 copies of the lowest tops. DFT tried 4 of the lowest paths, and a lower one may exist. Moves between sites and conformers are taken to be faster than the step. One calculator jumped between all these structures, which is the likely cause of any warning on its trajectory's energy.", "known_errors": ["Against 15 barriers of small molecules on Ru, Rh, Ir and NiAl, derived from measurements (three are those of functionals that match molecular beams, one of them RPBE), the mean absolute error was 0.41 eV (46% of the mean size) in rev-vdW-DF2, 0.50 (55%) in r²SCAN+rVV10, 0.35 (39%) in optB88-vdW and 0.16 (18%) in RPBE. On average rev-vdW-DF2 put the 7 from the gas 0.56 eV (77%) too low, the 5 splittings on the surface 0.29 eV (31%) too low and the 3 recombinations 0.28 eV (22%) too high. In rev-vdW-DF2, 29 differences between them of over 0.2 eV (0.87 on average) were 58% off, and 86% had the right sign. So rev-vdW-DF2 missed our pass mark (0.2 eV and 25%, with differences under 50% off and 85% right in sign). RPBE met it. Trends between faces are barely tested. No measured case had a halogen, a precursor or a large ligand, or was on Mo or a silicide.", "A random 162 steps were searched again on PET-MAD alone, about three times as hard and from another seed. In rev-vdW-DF2 its top was over 0.1 eV lower (about 14% of a typical barrier) in 24, and that much higher in 11. Only 10 of the lower ones were converged saddles that lead to the products, and those were at most 0.5 eV lower.", "As a test of the program alone, VASP made r²SCAN+rVV10 single points on the same structures for 1099 steps of smaller fragments without spin. Its barriers differed from our DFT code's by a mean 0.004 eV (0.6% of their mean size), and by at most 0.03."], "outcome": "The top is a saddle that was converged on DFT's forces, with a negative curvature along its mode. DFT relaxations from its two sides gave the structures before and after it. Those could stop at 0.05 eV/Å, so either may be a shelf and no true minimum.", "top_above_the_reactants_eV": {"rev-vdW-DF2": 0.18, "r²SCAN+rVV10": 0.22, "optB88-vdW": 0.23, "RPBE": 0.19, "range": "0.05 eV, 24% of their mean size (0.05 eV without RPBE)"}, "top_above_the_free_molecule_eV": {"rev-vdW-DF2": -0.46, "r²SCAN+rVV10": -0.43, "optB88-vdW": -0.48, "RPBE": 0.36, "range": "0.84 eV, 194% of their mean size (0.05 eV without RPBE)", "signs": "differ, but only by RPBE's"}, "reaction_energy_eV": {"rev-vdW-DF2": -1.33, "r²SCAN+rVV10": -1.47, "optB88-vdW": -1.35, "RPBE": -1.36, "range": "0.14 eV, 10% of their mean size (0.14 eV without RPBE)", "signs": "agree"}, "rates": {"about": "By transition-state theory, at kT/h over the highest in free energy of the top and the two sides, with no tunnelling, diffusion or count of equivalent paths. Where two fragments meet, a constant is per site, and is to be multiplied by both coverages. The adsorbate's atoms vibrate harmonically on a rigid slab, with imaginary modes and those under 50 cm⁻¹ raised to that, which understates the entropy of what is loosely bound.", "°C": [200, 300, 400], "forward": {"rev-vdW-DF2_zero_point_change_to_the_top_eV": -0.03, "rev-vdW-DF2_prefactor_over_the_top_at_300_°C_per_s": "1.7e+12", "log10_rate_constant_per_s": {"rev-vdW-DF2": [10.6, 10.9, 11.1], "r²SCAN+rVV10": [10.2, 10.5, 10.8], "optB88-vdW": [10.1, 10.5, 10.7], "RPBE": [10.5, 10.8, 11.0], "range": [0.5, 0.4, 0.4], "range_without_RPBE": [0.5, 0.4, 0.4]}}, "backward": {"rev-vdW-DF2_zero_point_change_to_the_top_eV": -0.02, "rev-vdW-DF2_prefactor_over_the_top_at_300_°C_per_s": "1.7e+12", "log10_rate_constant_per_s": {"rev-vdW-DF2": [-3.7, -0.9, 1.1], "r²SCAN+rVV10": [-5.6, -2.4, -0.3], "optB88-vdW": [-4.4, -1.5, 0.6], "RPBE": [-4.1, -1.2, 0.8], "range": [1.9, 1.5, 1.4], "range_without_RPBE": [1.9, 1.5, 1.4]}}, "from_the_gas": {"about": "Of an ideal gas that is trapped at every collision, and then either leaves or takes this step, on 15 sites a nm².", "collisions_per_site_and_s_at_10_Pa": [4800.0, 4400.0, 4000.0], "log10_chance_per_collision": {"rev-vdW-DF2": [-0.3, -0.8, -1.2], "r²SCAN+rVV10": [-0.5, -1.0, -1.4], "optB88-vdW": [-0.2, -0.6, -1.0], "RPBE": [-8.7, -7.9, -7.3], "range": [8.5, 7.3, 6.3], "range_without_RPBE": [0.3, 0.4, 0.4]}}}, "in_rev-vdW-DF2": {"apart": {"SiH2I2*": "no bond to the slab", "I*": "I to 1 Si", "SiH2I*": "Si to 1 Si"}, "along_the_path": {"before": {"eV_against_the_top_on_the_structures_mesh": -0.1, "parting_Si2–I5_Å": 2.5, "bonded": "no bond to the slab"}, "top": {"eV_against_the_top_on_the_structures_mesh": 0.0, "parting_Si2–I5_Å": 2.63, "bonded": "I to 1 Si"}, "after": {"eV_against_the_top_on_the_structures_mesh": -1.49, "parting_Si2–I5_Å": 4.51, "bonded": "Si to 1 Si; I to 1 Si"}}, "at_the_top": {"bonds_to_the_slab_Å": {"I5–Si(s)": [2.87]}, "own_bonds_Å": {"I1–Si2": 2.45, "Si2–H3": 1.49, "Si2–H4": 1.49, "Si2–I5": 2.63}, "bader_charge_e": -0.05, "bader_charges_e": {"I1": -0.51, "Si2": 2.07, "H3": -0.62, "H4": -0.61, "I5": -0.38}, "work_function_eV": {"clean": 4.58, "with_it": 4.58}, "largest_move_of_a_slab_atom_Å": 0.1, "wavenumbers_cm-1": "85i 12 24 30 47 75 147 157 345 552 613 646 661 2008 2168", "structure_Å": "I1 0.00 0.00 4.25; Si2 -0.05 -1.56 2.36; H3 -1.35 -2.28 2.37; H4 0.83 -1.01 1.28; I5 1.47 -3.64 2.86; Si(s) 1.56 -3.79 0.00"}}, "notes": ["SiH2I2* is taken as it lands from the gas, with no full bond from its Si to the slab. A form with one may be much lower, and may be the one in which it lands on another face.", "In RPBE the reactant lies above the free molecule at this structure, so that method's rates here mean little."], "run_times": ["a search for a fragment's poses with the learned potential PET-MAD (89 atoms): 543 s on 16 vCPUs (AMD EPYC).", "a search for a step's saddles with the learned potential PET-MAD (89 atoms): 1,370 s on 16 vCPUs (AMD EPYC).", "rev-vdW-DF2 search for a saddle and its ends in our DFT code, with the learned potential PET-MAD choosing the steps, 2 runs (89 atoms): 459 to 957 s each on 16 vCPUs (AMD EPYC).", "rev-vdW-DF2 relaxation of a slab in our DFT code (84 atoms): 23 s on 16 vCPUs (AMD EPYC).", "rev-vdW-DF2 single point on a slab in our DFT code, with a search for lower electronic states, 3 runs (84 to 89 atoms): 16 to 249 s each on 16 vCPUs (AMD EPYC).", "r²SCAN+rVV10 single point on a slab in our DFT code, with a search for lower electronic states, 2 runs (84 to 89 atoms): 92 to 146 s each on 16 vCPUs (AMD EPYC).", "optB88-vdW single point on a slab in our DFT code, with a search for lower electronic states, 2 runs (84 to 89 atoms): 29 to 58 s each on 16 vCPUs (AMD EPYC).", "RPBE single point on a slab in our DFT code, with a search for lower electronic states, 2 runs (84 to 89 atoms): 41 to 54 s each on 16 vCPUs (AMD EPYC).", "searches for saddles and their ends with a learned potential, and not DFT (89 atoms): 17 s on one shared H100.", "rev-vdW-DF2 force constants of an adsorbate by finite differences in our DFT code (89 atoms): 497 s on 16 vCPUs (AMD EPYC)."]}